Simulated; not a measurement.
{"material": "amorphous Fe₅₀Co₃₁B₁₀W₉", "nominal_atomic_percent": {"B": 10.0, "Co": 31.0, "Fe": 50.0, "W": 9.0}, "how_its_cells_were_made": "The learned potential PET-OMat-S 1.0 cooled 4 melts of about 100 atoms (starting temperature 3500 to 3800 K) at 95 to 110 K/ps, with its pressure corrected to DFT's, to 45% of their starting temperature, and then to 300 K in a few ps. VASP, in r²SCAN at one k-point, with collinear spin from a ferromagnetic start, then relaxed each glass's atoms and volume at 0 K. So fast a quench leaves more disorder than a real glass has, and the composition may really crystallise or unmix.", "cell": "Number 4 of 4. One cell's values scatter about the glass's.", "atoms_in_the_cell": {"B": 10, "Co": 32, "Fe": 51, "W": 9}, "structure": {"method": "A learned potential's quench, relaxed in r²SCAN by VASP.", "cubic_cell_side_angstrom": 10.513, "positions_angstrom": {"B": [[7.48, 4.43, 4.73], [0.05, 9.84, 1.58], [8.8, 5.96, 2.47], [4.83, 3.52, 5.5], [1.34, 10.15, 5.54], [5.03, 4.42, 9.53], [5.73, 7.49, 6.3], [0.29, 7.32, 4.38], [7.14, 3.0, 7.85], [3.94, 3.42, 2.44]], "Co": [[8.02, 2.12, 4.14], [5.36, 9.71, 3.54], [10.0, 0.58, 5.23], [4.96, 9.96, 1.02], [9.79, 4.58, 9.2], [10.3, 2.66, 3.11], [5.55, 2.44, 9.09], [1.56, 4.63, 10.29], [8.82, 6.22, 4.71], [6.67, 0.88, 0.04], [8.07, 4.8, 7.04], [1.19, 8.26, 1.19], [8.32, 2.28, 1.62], [3.38, 2.5, 4.42], [0.19, 1.32, 0.86], [8.37, 9.82, 6.62], [5.04, 7.87, 9.98], [6.76, 2.98, 5.93], [3.17, 3.3, 8.9], [1.97, 4.38, 2.36], [8.74, 0.04, 8.91], [3.8, 4.25, 0.54], [2.94, 3.91, 6.5], [0.12, 8.41, 6.12], [6.05, 5.53, 5.57], [2.66, 6.53, 0.73], [8.42, 4.09, 2.99], [0.25, 3.69, 7.05], [7.03, 4.43, 9.22], [3.91, 1.02, 2.66], [7.38, 10.51, 4.67], [0.01, 5.25, 3.38]], "Fe": [[0.89, 9.32, 3.55], [2.53, 0.97, 9.23], [9.59, 8.43, 8.27], [6.7, 8.76, 7.99], [6.52, 1.03, 2.42], [1.66, 5.15, 8.01], [4.23, 8.16, 7.71], [7.83, 7.12, 1.16], [4.28, 5.78, 2.21], [5.96, 6.37, 8.1], [1.28, 3.5, 4.66], [9.45, 3.83, 5.22], [3.57, 6.06, 9.15], [7.04, 9.06, 10.33], [0.68, 6.91, 9.58], [5.58, 7.87, 1.9], [6.08, 3.42, 1.06], [5.49, 1.36, 4.73], [9.36, 0.39, 2.97], [2.75, 9.93, 7.26], [4.69, 7.3, 4.35], [5.85, 5.9, 0.27], [8.16, 4.78, 0.74], [3.32, 10.51, 4.83], [1.23, 5.79, 5.58], [10.04, 6.19, 7.25], [10.45, 6.01, 1.08], [0.23, 10.45, 7.51], [1.77, 7.66, 7.71], [2.17, 2.51, 0.93], [9.06, 8.85, 4.53], [3.79, 6.15, 6.64], [0.65, 9.88, 9.81], [10.32, 3.59, 0.94], [4.37, 1.69, 0.47], [8.8, 0.12, 0.68], [9.72, 7.8, 2.6], [1.49, 1.13, 3.63], [9.51, 8.45, 0.2], [0.39, 2.2, 9.06], [5.34, 9.68, 6.12], [2.2, 0.01, 1.26], [1.77, 6.72, 3.02], [7.92, 7.28, 6.58], [7.54, 9.27, 2.29], [5.75, 3.5, 3.59], [6.86, 8.05, 4.49], [6.83, 0.89, 7.69], [2.87, 8.77, 9.92], [8.97, 1.98, 7.0], [5.2, 4.18, 7.49]], "W": [[4.85, 10.32, 8.91], [3.54, 5.06, 4.34], [2.48, 8.07, 5.23], [6.64, 5.83, 3.02], [8.39, 2.46, 9.66], [3.3, 8.67, 2.61], [8.26, 6.59, 9.26], [4.3, 1.66, 6.94], [1.67, 1.7, 6.48]]}}, "density": {"method": "The volume that VASP's r²SCAN gave after the learned potential's quench.", "known_error": "Against 31 measured amorphous metals it was 3% high on average, and its root-mean-square error in a change was 9%.", "g_per_cm3": 9.28}}